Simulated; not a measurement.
{"formula": "C12H9Cl2N3O4", "space_group": "P-1", "property": "effective masses", "method": {"name": "r²SCAN+rVV10 without spin–orbit coupling or phonons, as the bare bands' conductivity masses, averaged over each edge's carriers at 300 K", "program": "The DFT code and BoltzTraP2 26.3.1"}, "notes": ["A carrier's mass is the harmonic mean over directions.", "The distance to the next band is the least at one k-point, among the states within 0.1 eV of the edge.", "Values are capped at 50 mₑ. A heavier mass is only rough, and the interpolation's noise can make it far too light.", "Coordinates of k are in the reciprocal axes of the conventional cell.", "The remaining notes are on the crystal's structure and ground state.", "In a crystal of molecules, the gap in r²SCAN+rVV10 was typically 35 to 45% narrower than by G₀W₀ in our tests."], "caution": "Some of these results are doubtful; see the notes after them.", "structure": {"cell": {"a": 6.854, "b": 9.43, "c": 10.658, "alpha": 97.63, "beta": 99.06, "gamma": 110.28}, "sites": [["C", "2i", 0.0072, 0.128, 0.2227], ["C", "2i", 0.0092, 0.2872, 0.273], ["C", "2i", 0.04, 0.3042, 0.5975], ["C", "2i", 0.0552, 0.1728, 0.8994], ["C", "2i", 0.1371, 0.922, 0.1826], ["C", "2i", 0.1733, 0.0714, 0.2455], ["C", "2i", 0.1871, 0.9708, 0.8579], ["C", "2i", 0.2206, 0.1187, 0.9188], ["C", "2i", 0.2508, 0.1627, 0.6047], ["C", "2i", 0.3864, 0.4163, 0.7283], ["C", "2i", 0.3924, 0.1501, 0.3342], ["C", "2i", 0.4198, 0.2837, 0.6917], ["H", "2i", 0.1668, 0.5831, 0.4188], ["H", "2i", 0.1743, 0.5297, 0.7092], ["H", "2i", 0.2588, 0.7716, 0.5131], ["H", "2i", 0.2658, 0.8808, 0.1999], ["H", "2i", 0.2664, 0.0541, 0.5716], ["H", "2i", 0.3149, 0.9285, 0.8725], ["H", "2i", 0.3352, 0.3411, 0.3688], ["H", "2i", 0.4303, 0.7267, 0.2731], ["H", "2i", 0.5031, 0.5179, 0.7948], ["O", "2i", 0.157, 0.6894, 0.7619], ["O", "2i", 0.1775, 0.3911, 0.346], ["O", "2i", 0.4589, 0.296, 0.3864], ["O", "2i", 0.4952, 0.9245, 0.6434], ["N", "2i", 0.0659, 0.1716, 0.5584], ["N", "2i", 0.1438, 0.6831, 0.4454], ["N", "2i", 0.1985, 0.4257, 0.681], ["Cl", "2i", 0.0873, 0.3557, 0.9741], ["Cl", "2i", 0.4661, 0.2308, 0.017]], "relaxed_in": "r²SCAN+rVV10", "starting_structure": "a measured one from the Crystallography Open Database"}, "values": {"electron_mass_mₑ": 8.1, "electron_masses_by_direction_mₑ": {"at 20° from [1−10]": 4.2, "at 18° from the normal to the ab plane": 12, "at 22° from the normal to the bc plane": 21}, "electron_density_of_states_mass_mₑ": 7.3, "effective_density_of_conduction_states_at_300_K_per_cm3": 5e+20, "conduction_bottom_at": "zone-boundary point k = (0, 0.5, −0.5)", "distance_to_the_next_conduction_band_eV": 0.01, "hole_mass_mₑ": 5.4, "hole_masses_by_direction_mₑ": {"along a": 1.9, "at 11° from [01−1]": "over 50", "at 21° from [111]": "over 50"}, "hole_density_of_states_mass_mₑ": 10, "effective_density_of_valence_states_at_300_K_per_cm3": 8.5e+20, "valence_top_at": "zone-boundary point k = (0, 0.5, 0)", "distance_to_the_next_valence_band_eV": 0.0}, "ground_state": {"method": "r²SCAN+rVV10", "program": "dft", "energy_above_hull_meV_per_atom": 245, "magnetic_order": "none"}, "notes_on_the_results": {"notes": ["Holes, whose edge lies at the zone-boundary point k = (0, 0.5, 0): 1.85 mₑ along a, 81 at 11° from [01−1] and 260 at 21° from [111], with a harmonic mean of 5.38. Their density-of-states mass, with all bands and valleys, is 10.4 mₑ. At the edge's own wavevector, the next band lies 0.03 eV lower. Among the states within 0.1 eV of the edge, that vertical distance falls to zero.", "HSE06 puts the valence top at zone-boundary point k = (0, 0.5, −0.5), so the holes' masses may differ from these."], "on_the_method": {"known_error": "We have no test on crystals of molecules or on bands as narrow as its electrons' and holes', whose masses depend strongly on the functional, and whose real carriers often hop as small polarons."}}, "run_times": {"this_property": ["r²SCAN+rVV10 single point with band energies, 5 runs (60 atoms, 18 k-points): from 39 s (bands at 50 k-points) to 1.9 min (bands at 320 k-points) on 16 vCPUs (Intel Xeon), summing to 6.8 min.", "BoltzTraP2, band interpolation and Boltzmann transport (60 atoms, 9 bands, 404 irreducible k-points): 5 s on 4 vCPUs (Intel Xeon).", "Together these used 1.8 vCPU-hours."]}}